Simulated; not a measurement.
{"formula": "CrAs4", "space_group": "C2/c", "property": "plasma frequency and Fermi velocity", "method": {"name": "r²SCAN", "program": "The DFT code and BoltzTraP2 26.3.1", "known_error": "In our tests on 28 metals, its plasma frequencies missed the measured ones by 13% in the median and were mostly too high, most of all in the magnets Fe and FeSn, at 1.7 and 2.6 times the measured."}, "notes": ["BoltzTraP2 interpolated the bands from 818 irreducible k-points. The sums over the Fermi surface are at 300 K, without spin–orbit coupling, averaged over magnetic domains. The plasma frequency is Drude's, unscreened. All electrons are taken to have one mean free path λ, which isn't calculated. Correlations that make electrons heavier are left out.", "These are the figures of the magnetic order that is given, and can change much with that order.", "The remaining notes are on the crystal's structure and ground state.", "r²SCAN puts the magnetic metals Cr, Fe and Co too low in energy beside many of their compounds, so one that has been made can seem unstable, most of all where that element is among its competing phases.", "r²SCAN can give a metal moments that are too large, or that the real one lacks, and can choose the wrong order."], "caution": "The crystal's structure or ground state is in some doubt; see the notes after the results.", "values": {"plasma_frequency_eV": 2.21, "rms_fermi_velocity_1e5_m_per_s": 3.2, "resistivity_times_mean_free_path_1e-16_ohm_m2": 35.0, "lowest_plasma_frequency_eV": 1.8, "highest_plasma_frequency_eV": 2.41, "resistivity_times_mean_free_path_along_best_axis_1e-16_ohm_m2": 30.2, "resistivity_times_mean_free_path_along_worst_axis_1e-16_ohm_m2": 48.9}, "structure": {"cell": {"a": 5.609, "b": 11.683, "c": 6.691, "beta": 113.17}, "sites": [["Cr", "4e", 0, 0.0773, 0.25], ["As", "8f", 0.2319, 0.2672, 0.8142], ["As", "8f", 0.24, 0.4294, 0.3377]], "relaxed_in": "r²SCAN", "starting_structure": "a calculated one from the Alexandria database"}, "ground_state": {"method": "r²SCAN", "program": "dft", "energy_above_hull_meV_per_atom": 59, "magnetic_order": "antiferromagnetic"}, "notes_on_the_results": {"notes": ["The plasma frequency is 2.41 eV at 12° from c, 2.36 along b and 1.80 at 12° from the normal to the bc plane, with a root mean square of 2.21. On their own k-mesh, these sums have 0.37 states per eV and atom at the Fermi level.", "The resistivity times λ is 30.2 × 10⁻¹⁶ Ω m² along b, 31.2 at 13° from c and 48.9 at 13° from the normal to the bc plane, with a harmonic mean of 35.0.", "The remaining notes are on the crystal's structure and ground state.", "Against the structure on which the magnetic orders were first compared, the lowest one's relaxation strains the crystal by up to 1.2%."]}, "run_times": {"this_property": ["r²SCAN single point with band energies, 6 runs (20 atoms, 300 k-points, spin-polarised): from 2.3 min (bands at 109 k-points) to 6.3 min (bands at 298 k-points) on 16 vCPUs (Intel Xeon), summing to 29 min.", "BoltzTraP2, band interpolation and Boltzmann transport, 3 runs (20 atoms, 12 bands): from 2 s (109 irreducible k-points) to 5 s (818 irreducible k-points) on 4 vCPUs (AMD EPYC), summing to 10 s.", "Together these used 7.8 vCPU-hours."]}}